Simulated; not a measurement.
{"property": "capture of carriers at a defect's level", "host": "germanium", "formula": "Ge", "space_group": "Fd-3m", "defect": "C on a site of Ge next to a vacancy of Ge", "symbol": "C_Ge–v_Ge", "level": "(0/-1)", "series": ["Capture at the levels of C_Ge–v_Ge in germanium", "Capture at the (0/-1) level of C_Ge in germanium, alone and with a neighbouring defect", "Capture at the (0/-1) level of v_Ge in germanium, alone and with a neighbouring defect"], "method": "Every value is calculated by DFT, and not measured, in our plane-wave PAW DFT code. Each is under its method's name: the screened hybrid HSE06; DD-r²SCAN, which is r²SCAN with a share of 1/ε∞ = 0.065 of unscreened exact exchange; the middle-range hybrid HISS; or plain r²SCAN, whose gap is too narrow. The cell has 216 sites, on the measured lattice (at 298 K, doi:10.1107/S0021889875010965), with a shifted 2×2×2 k-mesh and smooth cutoffs centred on 390 eV (HSE06, DD-r²SCAN, HISS and r²SCAN). The defect's runs and the band edges take large frozen cores for Ge. Each charge's start came from a search of many sites, shapes and spins in r²SCAN and HSE06, on an earlier build. HSE06 relaxed those starts. To find two states that a downhill path joins, one charge's structure is then given the other charge and relaxed. Each method relaxed both states at those spins, and followed each along the line through the minima, with closed shells kept unpolarised. Lower electronic states were searched for at both minima's structures, and not at the other points. The points take a looser SCF tolerance than the default, which moved a test's energy by under 0.2 meV. Where the carrier leaves its orbital on the defect, the difference of the two curves is extended as a straight line. Levels have Kumagai and Oba's correction (Phys. Rev. B 89, 195205), and count from that method's own band edges. Cross-sections follow Alkauskas, Yan and Van de Walle (Phys. Rev. B 90, 075202), on each method's anharmonic curves. All take HSE06's electron–phonon coupling with the bands within 26 meV of the edge, uncorrected for the cell's charge, and a point charge's Sommerfeld factor at HSE06's harmonic mean mass. That analysis is by our own code. There is no spin–orbit coupling, dispersion term, vibrational entropy or narrowing of the gap by vibrations.", "lab_check": {"result": "This kind missed most of the marks that were set before it was compared with measurements. Only its levels passed. The figures are HSE06's, mostly for Si, Ge and GaN, and no gate oxide or silicon nitride was checked.", "levels": "Passed in HSE06 and DD-r²SCAN, and missed in the other two. 55 of 57 were found, and missed by 0.13 eV on average (10% of the gap), and by up to 0.67. DD-r²SCAN's missed by 0.13, HISS's by 0.18 and r²SCAN's by 0.28. Differences within a host missed by 0.14 eV, which is 90% of their mean size, though those over 0.2 eV had the right sign in 93% of pairs. The only three in oxides (Ga₂O₃ and ZnO) were all about 0.4 eV too shallow (34 to 71% of their depth). HSE06's gaps of GaN and AlN are 8% too narrow, and the other hybrids' 5 to 16% too wide. Oxides' gaps may be further off.", "relaxation_energies": "Missed. 20 were too large by 0.17 eV on average (53% of the measured mean), as an offset and not a factor, and the other hybrids' were larger still. In GaN about 0.07 eV of that comes from how the measured ones are defined. Changes within a host were good to 28%, and those over 0.1 eV had the right sign in 96% of pairs. Ten phonon energies were 37% too low, largely as they leave out the ions beyond the cell.", "light": "Missed. All 16 energies were too low, by 0.45 eV on average (17%; DD-r²SCAN's missed by 12% and HISS's by 11%) and by up to 1.3 in ZnO, though changes over 0.2 eV within a host all had the right sign. Ten widths in GaN were within 11% on average, but their order was unreliable.", "cross_sections": "Missed badly. 30 of 44 got a value. The 16 that release under three times their relaxation energy were off by a median factor of 10, and by up to 10⁵. The other 14 were off by a median factor of about 6,000, and by up to 10¹⁰ or more, nearly all too low, as were all 7 at attractive centres.", "barriers": "Missed. The cross-sections' own had a value for only 11, which missed by 0.02 eV on average, or as much as their size. Of the 16 classical barriers on the curves, 8 were under 0.1 eV, and the rest were 0.12 to 2.3 eV. So a high barrier or a small cross-section here doesn't show that the real capture is slow."}, "known_error": "A random sample, of 69 levels of 25 defects, was repeated in HSE06 in a cell about twice as large, at one k-point. In gaps over 2 eV the levels moved by 0.3% of the gap on average, the relaxation energies by 1.5% of their mean and the barriers by 5% of theirs. In narrower gaps those were 1.3%, 7% and 27%, the last mostly in a few cases. Cross-sections typically moved under twofold, but at worst by over 10⁵ (in Ge). By the later, fuller set of those repeats, about one in nine distances between the minima, and one in seven Huang–Rhys factors, moved by 10% or more. Searching 26 crossings in all coordinates changed their barriers by about 20% of their mean, and lowered 5 by over 0.1 eV. In a small cell, VASP's HSE06 repeated 172 sums of the two relaxation energies to 0.3% of their mean in the wider gaps, and to 0.5% in the narrower. In one more it ended in another electronic state, and was 55% higher. A barrier that rests on an extended curve is rough. Searching 61 defects again, with three times the random moves, found a lower state at 7 of their 183 stable charges (4%).", "definitions": "Q is the mass-weighted distance along the straight line from the higher charge's minimum (x = 0) to the lower's (x = 1). A charge's relaxation energy is its energy at the other's structure above its own minimum. Its phonon energy is from the cell's curvature along Q about that minimum, and its Huang–Rhys factor counts the phonons in its relaxation. A barrier on the curves is the least classical energy at which the two states meet, with the carrier at its band's edge. Tunnelling or a crossing off the line can make a real activation energy far lower, and a repulsive centre's field adds to it. Marcus's is (released − λ)²/4λ, for the mean relaxation energy λ, where the two are within twofold. A capture is inverted if it releases more than the final charge's relaxation energy. Light's energies are vertical ones, between the level and that band's edge. They're given where they lie in the gap and both charges keep the carrier on the defect, and don't show that it glows. A width is at half height, for a Gaussian. It takes one vibration along the line for all those in the cell, and so is narrower than they would give wherever soft and stiff ones both take part. A cross-section is for direct capture by many phonons alone, into one final structure, and is the coefficient over √(3kT/m), with the density-of-states mass. It leaves out capture through excited or hydrogen-like states, other vibrations, Auger capture and light, so a real one can be far larger. The carrier is taken to be in its band, though many oxides trap holes by themselves. A host's atom between the sites, with an empty site beside it, has sometimes just swung aside by about 1 Å, with its bonds whole. A small v is a vacancy.", "notes_with_values_in_HSE06_unless_they_name_another_method": ["Some of these results are doubtful; see the notes after them."], "band_gap_eV": {"HSE06": 0.79, "DD-r²SCAN": 0.7, "HISS": 1.06, "r²SCAN": 0.45}, "level_above_valence_band_eV": {"HSE06": 0.16, "DD-r²SCAN": 0.16, "HISS": 0.39}, "distance_between_the_minima_u½Å": {"HSE06": 3.04, "DD-r²SCAN": 2.71, "HISS": 3.62}, "longest_move_of_an_atom_Å": {"HSE06": 0.23, "DD-r²SCAN": 0.2, "HISS": 0.32}, "states": [{"charge": 0, "net_spin_μB": 0, "structure_in_HSE06": "One C lies 0.55 Å from a 4-fold site of Ge, with 3 Ge at 1.99 Å. A 4-fold site of Ge is empty, 3.00 Å from the C.", "relaxation_is_a_rough_one_from_an_extended_curve_in": "HSE06 and DD-r²SCAN", "relaxation_energy_eV": {"HSE06": 0.12, "DD-r²SCAN": 0.08, "HISS": 0.21}, "phonon_energy_meV": {"HSE06": 11, "DD-r²SCAN": 10, "HISS": 12}, "Huang_Rhys_factor": {"HSE06": 11.0, "DD-r²SCAN": 8.1, "HISS": 17.0}}, {"charge": -1, "net_spin_μB": 1, "structure_in_HSE06": "One C lies 0.55 Å from a 4-fold site of Ge, with 3 Ge at 1.99 Å. A 4-fold site of Ge is empty, 3.00 Å from the C.", "relaxation_is_a_rough_one_from_an_extended_curve_in": "DD-r²SCAN and HISS", "relaxation_energy_eV": {"HSE06": 0.14, "DD-r²SCAN": 0.1, "HISS": 0.26}, "phonon_energy_meV": {"HSE06": 13, "DD-r²SCAN": 12, "HISS": 14}, "Huang_Rhys_factor": {"HSE06": 11.0, "DD-r²SCAN": 8.4, "HISS": 19.0}}], "electron_capture": {"reaction": "C_Ge–v_Ge(0) + e⁻ → C_Ge–v_Ge(-1)", "centre": "neutral", "energy_released_eV": {"HSE06": 0.63, "DD-r²SCAN": 0.54, "HISS": 0.67}, "barrier_rests_on_an_extended_curve_in": "HISS", "barrier_on_the_curves_eV": {"HSE06": "not found, as too few points count", "DD-r²SCAN": "not found, as too few points count", "HISS": 0.17}, "Marcus's_barrier_eV": {"HSE06": 0.49, "DD-r²SCAN": 0.58, "HISS": 0.2}, "emitted_light_eV": {"HSE06": 0.49}, "absorbed_light_that_frees_the_carrier_eV": {"HISS": 0.88}, "no_cross_section": "No usable electron–phonon coupling was obtained."}, "hole_capture": {"reaction": "C_Ge–v_Ge(-1) + h⁺ → C_Ge–v_Ge(0)", "centre": "attractive", "energy_released_eV": {"HSE06": 0.16, "DD-r²SCAN": 0.16, "HISS": 0.39}, "barrier_rests_on_an_extended_curve_in": "HSE06, DD-r²SCAN and HISS", "barrier_on_the_curves_eV": {"HSE06": 0.0, "DD-r²SCAN": 0.02, "HISS": 0.07}, "Marcus's_barrier_eV": {"HSE06": 0.0, "DD-r²SCAN": 0.01, "HISS": 0.03}, "emitted_light_eV": {"HISS": 0.18}, "its_width_at_0_K_eV": {"HISS": 0.1}, "absorbed_light_that_frees_the_carrier_eV": {"HSE06": 0.3}, "no_cross_section": "No usable electron–phonon coupling was obtained."}, "agreement_between_methods": {"the_level_lies": {"in the gap's lower half": "HSE06, DD-r²SCAN and HISS"}, "the_electron's_capture_is": {"inverted": "HSE06, DD-r²SCAN and HISS"}, "the_hole's_capture_is": {"inverted": "HSE06, DD-r²SCAN and HISS"}, "range_of_λ_among_the_hybrids_as_percent_of_its_mean": 96}, "atoms_in_HSE06": {"orbital_that_takes_the_carrier": "By Löwdin's projections at x = 0.5 and one k-point, which can make like atoms differ, it has 30% on Ge6 (mostly p), and 24% on the half of the atoms that is furthest from the defect.", "bonds_and_near_distances_that_change_most_Å_from_0_to_-1": ["Ge6–C1 4.364 → 4.165", "Ge6–Ge4 3.529 → 3.358", "Ge6–Ge5 3.529 → 3.360", "Ge6–Ge11 2.454 → 2.490", "Ge7–Ge4 2.562 → 2.587", "Ge8–Ge5 2.562 → 2.587", "Ge6–Ge9 2.469 → 2.490", "Ge6–Ge10 2.469 → 2.489", "Ge12–Ge10 2.473 → 2.456"], "shortest_distances_between_a_vacancy's_neighbours_Å": ["Ge–Ge 3.10 → 2.97 (4.00 in the perfect crystal)", "Ge–Ge 3.53 → 3.36 (4.00 in the perfect crystal)", "Ge–Ge 3.53 → 3.36 (4.00 in the perfect crystal)", "Ge–C 4.26 → 4.25 (4.00 in the perfect crystal)", "Ge–C 4.26 → 4.25 (4.00 in the perfect crystal)", "Ge–C 4.36 → 4.16 (4.00 in the perfect crystal)"], "columns": "atom | place at x = 0, in Å from the defect's middle | move to x = 1, in Å | moments at x = 0 and 1, in μB", "nearest_atoms": ["C1 | 0.87 0.87 -0.87 | 0.00 0.00 0.00 | 0.51 0.52", "Ge1 | 1.83 1.82 0.58 | 0.00 -0.01 0.01 | 0.03 0.03", "Ge2 | 1.83 -0.58 -1.82 | 0.00 -0.01 0.01 | 0.03 0.03", "Ge3 | -0.59 1.82 -1.82 | -0.01 -0.01 0.01 | 0.03 0.03", "Ge4 | -2.21 0.19 2.00 | -0.03 -0.03 -0.07 | -0.04 0.00", "Ge5 | -2.21 -2.00 -0.19 | -0.04 0.07 0.03 | -0.04 0.00", "Ge6 | 0.38 -2.20 2.20 | -0.10 0.15 -0.15 | -0.32 0.01", "Ge7 | -0.89 1.78 3.52 | -0.01 -0.04 -0.03 | 0.00 0.00", "Ge8 | -0.89 -3.52 -1.78 | -0.01 0.03 0.04 | 0.00 0.00", "Ge9 | 1.91 -3.63 0.90 | -0.01 0.03 0.08 | -0.04 0.00", "Ge10 | 1.91 -0.90 3.63 | -0.01 -0.08 -0.02 | -0.04 0.00", "Ge11 | -0.88 -3.69 3.69 | 0.09 0.05 -0.05 | -0.03 0.01", "Ge12 | 3.36 -2.28 5.08 | 0.01 0.00 0.00 | -0.03 0.00"]}, "curves_in_HSE06": {"columns": "x | Q in u½Å | the cell's energy in eV above its own minimum, of C_Ge–v_Ge(0) | of C_Ge–v_Ge(-1). Brackets mark a point that the curve leaves out, as one charge's electrons are changing their state there or before it, and a dash one that wasn't obtained.", "points": ["-4.72 | -14.34 | (2.601) | –", "-3.49 | -10.61 | (1.246) | (1.543)", "-2.21 | -6.72 | (0.439) | (0.818)", "-1.09 | -3.31 | 0.150 | (0.312)", "0.00 | 0.00 | 0.000 | (0.136)", "0.25 | 0.76 | 0.008 | 0.088", "0.50 | 1.52 | 0.029 | 0.041", "0.75 | 2.28 | (0.059) | 0.011", "1.00 | 3.04 | (0.094) | 0.000", "1.92 | 5.82 | (0.326) | 0.154", "2.79 | 8.50 | (0.784) | 0.601", "3.74 | 11.38 | (1.558) | 1.377", "4.84 | 14.71 | (2.716) | 2.546"]}, "host_crystal": {"primitive_cell_Å": ["0.0000 2.8289 -2.8289", "-2.8285 -2.8288 0.0000", "0.0000 2.8289 2.8289"], "supercell_matrix": [[3, 6, 3], [3, 0, 3], [3, 0, -3]], "nearest_image_Å": 17, "means_over_directions_in_HSE06": {"optical_permittivity": 15.36, "static_permittivity": 15.4}, "masses_of_one_band_and_valley_in_HSE06": {"electron": {"density_of_states": 0.21, "harmonic_mean": 0.12}, "hole": {"density_of_states": 0.39, "harmonic_mean": 0.077}}}, "notes_on_the_results": {"notes_with_values_in_HSE06_unless_they_name_another_method": ["In the search for starts C_Ge–v_Ge(0) had another spin within 0.1 eV, so its spin is undecided.", "C_Ge–v_Ge(0) has opposed moments, and may be a broken-symmetry stand-in for its true spin state.", "In the search for starts C_Ge–v_Ge(-1) had another spin within 0.1 eV, so its spin is undecided.", "When the lowest C_Ge–v_Ge(-1) was given a hole, it relaxed to a state 0.12 eV above the lowest C_Ge–v_Ge(0).", "In HSE06, DD-r²SCAN and HISS C_Ge–v_Ge(-1) changes its electronic state on the way to the conduction band, probably as its remaining hole hops to the carrier's atom. Its curve is extended from before that change.", "In HSE06 the curves leave out one or more points at or between the minima, from where the energy or slope breaks from their trend, so barriers beyond that are less sure.", "In r²SCAN a carrier spread over the cell on relaxing, so there are no values."]}, "run_times": ["HSE06 relaxation and search for lower electronic states in our DFT code, 4 runs (215 atoms): 42 to 75 s each on one H200.", "HSE06 in our DFT code: both charges' relaxations, the points of both curves, and the searches for lower electronic states (215 atoms): 611 s on one H200.", "HSE06 relaxation of the perfect supercell, and band edges in the primitive cell, in our DFT code (216 atoms): 19 s on one H200.", "HSE06 electron–phonon couplings with the band edges in our DFT code (215 atoms): 196 s on one H200.", "DD-r²SCAN in our DFT code: both charges' relaxations, the points of both curves, and the searches for lower electronic states (215 atoms): 711 s on one H200.", "DD-r²SCAN relaxation of the perfect supercell, and band edges in the primitive cell, in our DFT code (216 atoms): 21 s on one H200.", "HISS in our DFT code: both charges' relaxations, the points of both curves, and the searches for lower electronic states (215 atoms): 535 s on one H200.", "HISS relaxation of the perfect supercell, and band edges in the primitive cell, in our DFT code (216 atoms): 32 s on one H200.", "r²SCAN in our DFT code: both charges' relaxations, the points of both curves, and the searches for lower electronic states (215 atoms): 9,234 s on 32 vCPUs (Intel Xeon).", "r²SCAN relaxation of the perfect supercell, and band edges in the primitive cell, in our DFT code (216 atoms): 46 s on 32 vCPUs (AMD EPYC)."]}